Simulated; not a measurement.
{"step": "RuF2* + H* → RuF* + HF*", "face": "RuAl(100)", "about": "Part of a network of reactions for the thermal atomic layer deposition of RuAl on itself. The slab was cut from the crystal at rev-vdW-DF2's lattice (a = 2.993 Å), and is 8.8 Å thick, with its lowest 57% of atoms held and Al outermost. In rev-vdW-DF2 it had the lowest surface energy of 8 endings of 5 low-index faces that aren't polar, each in its smallest cell, at chemical potentials midway between those of the film's equilibria with its two neighbouring solids. In rev-vdW-DF2's tests of this slab with Cl, CO and an adatom, a finer k-mesh than the energies' moved an energy of adsorption by up to 0.02 eV (0.9%), a wider cell (where the site was the same) by 0.02 eV (0.9%), and more held layers by 0.02 eV (1.2%), where the percentages are of those energies' mean size.", "method": "Plane-wave PAW DFT in our DFT code. rev-vdW-DF2 made the structures and vibrations, from starts that learned potentials proposed, and r²SCAN+rVV10, optB88-vdW and RPBE are single points on those structures. optB88-vdW is close kin to rev-vdW-DF2, so their agreement shows little, and RPBE has no dispersion, so it binds large fragments too weakly. A star marks what is adsorbed. Each fragment is alone in its cell on a clean face, where a film that grows is crowded and rough. Energies are electronic, with no zero-point energy unless they say so. The slab is Al48Ru36, with its lowest 48 atoms held, in a cell of 1.07 nm² by 25 Å, with a dipole correction. Its k-mesh is 2×2 shifted for structures and 3×3 for energies, which are extrapolated from a Gaussian smearing of 0.2 eV. Each energy had a search for lower electronic states. rev-vdW-DF2's also tested for a magnet, and the other methods have spin only where it found one. Wavenumbers are with the slab held still, so by the reduced mass the stretch of a bond to one of its atoms is too low, by up to about half where that atom is much the lighter. Reactants and products are each at their lowest found, and apart, from runs that aren't among those timed here. Atoms count as bonded within 1.22 times the sum of their covalent radii plus 0.1 Å, and hollows of different stacking aren't told apart.", "search": "The learned potential PET-MAD began 18 scans and 40 guesses with the bonds half made, and refined the lowest, which it also tried at 24 other places. Another learned potential climbed from 32 copies of the lowest tops. DFT tried 2 of the lowest paths, and a lower one may exist. Moves between sites and conformers are taken to be faster than the step. One calculator jumped between all these structures, which is the likely cause of any warning on its trajectory's energy.", "known_errors": ["Against 15 barriers of small molecules on Ru, Rh, Ir and NiAl, derived from measurements (three are those of functionals that match molecular beams, one of them RPBE), the mean absolute error was 0.41 eV (46% of the mean size) in rev-vdW-DF2, 0.50 (55%) in r²SCAN+rVV10, 0.35 (39%) in optB88-vdW and 0.16 (18%) in RPBE. On average rev-vdW-DF2 put the 7 from the gas 0.56 eV (77%) too low, the 5 splittings on the surface 0.29 eV (31%) too low and the 3 recombinations 0.28 eV (22%) too high. In rev-vdW-DF2, 29 differences between them of over 0.2 eV (0.87 on average) were 58% off, and 86% had the right sign. So rev-vdW-DF2 missed our pass mark (0.2 eV and 25%, with differences under 50% off and 85% right in sign). RPBE met it. Trends between faces are barely tested. No measured case had a halogen, a precursor or a large ligand, or was on Mo or a silicide.", "In all 26 whole reactions that were checked against tabulated enthalpies (of metal halides, carbonyls and RuO₄), all four methods put the way from the gaseous precursor to the film too far uphill, by a mean 1.6 to 1.9 eV a molecule (47% to 57% of the mean size). Their spread doesn't show this error, and how it's shared among the steps is unknown.", "A random 162 steps were searched again on PET-MAD alone, about three times as hard and from another seed. In rev-vdW-DF2 its top was over 0.1 eV lower (about 14% of a typical barrier) in 24, and that much higher in 11. Only 10 of the lower ones were converged saddles that lead to the products, and those were at most 0.5 eV lower.", "As a test of the program alone, VASP made r²SCAN+rVV10 single points on the same structures for 1099 steps of smaller fragments without spin. Its barriers differed from our DFT code's by a mean 0.004 eV (0.6% of their mean size), and by at most 0.03."], "outcome": "On the lowest proposed path DFT couldn't converge this step's saddle, so the barrier is only an estimate, which may be too high or too low. The top is no stationary point: DFT relaxed it with its reacting coordinates held where PET-MAD's path was highest, and with springs on any other bond within the adsorbate that was about to part. ", "reaction_energy_eV": {"rev-vdW-DF2": 1.5, "r²SCAN+rVV10": 1.77, "optB88-vdW": 1.69, "RPBE": 1.19, "range": "0.58 eV, 38% of their mean size (0.27 eV without RPBE)", "signs": "agree"}, "in_rev-vdW-DF2": {"apart": {"RuF2*": "Ru to 4 Al and 1 Ru; F to 1 Al (×2)", "H*": "H to 1 Al", "RuF*": "Ru to 4 Al and 1 Ru", "HF*": "no bond to the slab"}, "at_the_top": {"bonds_to_the_slab_Å": {"Ru1–Al(s)": [2.42, 2.43, 2.46, 2.52], "Ru1–Ru(s)": [2.91], "F2–Al(s)": [1.78]}, "own_bonds_Å": {"Ru1–F2": 2.28, "F3–H4": 0.96}, "bader_charge_e": -2.64, "bader_charges_e": {"Ru1": -1.58, "F2": -0.86, "F3": -0.77, "H4": 0.58}, "work_function_eV": {"clean": 3.36, "with_it": 4.21}, "d_band_centre_of_the_bonded_atoms_when_clean_eV": -1.24, "largest_move_of_a_slab_atom_Å": 0.23, "wavenumbers_cm-1": "61i 58i 83 95 120 128 178 216 418 443 506 3179", "structure_Å": "Ru1 0.00 0.00 1.51; F2 0.40 -2.18 2.01; F3 -3.50 -0.75 2.40; H4 -3.95 -0.84 1.55; Ru(s) -0.02 -0.08 -1.40; Al(s) -1.97 -0.45 0.10; Al(s) -0.45 1.97 0.19; Al(s) 1.96 0.33 0.11; Al(s) 0.38 -2.14 0.23"}}, "run_times": ["a search for a fragment's poses with the learned potential PET-MAD (87 atoms): 315 s on 16 vCPUs (AMD EPYC).", "a search for a step's saddles with the learned potential PET-MAD (88 atoms): 2,734 s on 16 vCPUs (Intel Xeon).", "rev-vdW-DF2 search for a saddle and its ends in our DFT code, with the learned potential PET-MAD choosing the steps, 2 runs (88 atoms): 496 to 1,331 s each on 16 vCPUs (Intel Xeon).", "rev-vdW-DF2 relaxation of a slab in our DFT code (84 atoms): 28 s on 16 vCPUs (AMD EPYC).", "rev-vdW-DF2 single point on a slab in our DFT code, with a search for lower electronic states, 3 runs (84 to 88 atoms): 19 to 644 s each on 16 vCPUs (AMD EPYC, Intel Xeon).", "r²SCAN+rVV10 single point on a slab in our DFT code, with a search for lower electronic states, 2 runs (84 to 88 atoms): 89 to 177 s each on 16 vCPUs (AMD EPYC, Intel Xeon).", "optB88-vdW single point on a slab in our DFT code, with a search for lower electronic states, 2 runs (84 to 88 atoms): 42 s each on 16 vCPUs (AMD EPYC).", "RPBE single point on a slab in our DFT code, with a search for lower electronic states, 2 runs (84 to 88 atoms): 21 to 42 s each on 16 vCPUs (AMD EPYC).", "searches for saddles and their ends with a learned potential, and not DFT (88 atoms): 32 s on one shared H100.", "rev-vdW-DF2 force constants of an adsorbate by finite differences in our DFT code (88 atoms): 356 s on 16 vCPUs (Intel Xeon)."]}